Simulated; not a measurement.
{"formula": "Sc2Pt2Si3", "space_group": "Cmcm", "property": "plasma frequency and Fermi velocity", "method": {"name": "r²SCAN", "program": "The DFT code and BoltzTraP2 26.3.1", "known_error": "In our tests on 28 metals, its plasma frequencies missed the measured ones by 13% in the median and were mostly too high, most of all in the magnets Fe and FeSn, at 1.7 and 2.6 times the measured."}, "notes": ["BoltzTraP2 interpolated the bands from 2814 irreducible k-points. The sums over the Fermi surface are at 300 K, without spin–orbit coupling. The plasma frequency is Drude's, unscreened. All electrons are taken to have one mean free path λ, which isn't calculated. Correlations that make electrons heavier are left out."], "structure": {"cell": {"a": 3.968, "b": 16.996, "c": 6.81}, "sites": [["Sc", "4c", 0, 0.0528, 0.25], ["Sc", "4c", 0, 0.8485, 0.25], ["Pt", "8f", 0, 0.3097, 0.5452], ["Si", "4c", 0, 0.2258, 0.25], ["Si", "8f", 0, 0.4401, 0.0746]], "relaxed_in": "r²SCAN", "starting_structure": "a calculated one from the Alexandria database"}, "values": {"plasma_frequency_eV": 2.48, "rms_fermi_velocity_1e5_m_per_s": 3.17, "resistivity_times_mean_free_path_1e-16_ohm_m2": 29.0, "lowest_plasma_frequency_eV": 1.82, "highest_plasma_frequency_eV": 3.06, "resistivity_times_mean_free_path_along_best_axis_1e-16_ohm_m2": 20.3, "resistivity_times_mean_free_path_along_worst_axis_1e-16_ohm_m2": 46.6}, "ground_state": {"method": "r²SCAN", "program": "dft", "energy_above_hull_meV_per_atom": 74, "magnetic_order": "none"}, "notes_on_the_results": {"notes": ["The plasma frequency is 3.06 eV along a, 2.39 along b and 1.82 along c, with a root mean square of 2.48. On their own k-mesh, these sums have 0.38 states per eV and atom at the Fermi level.", "The resistivity times λ is 20.3 × 10⁻¹⁶ Ω m² along a, 30.5 along b and 46.6 along c, with a harmonic mean of 29.0."]}, "run_times": {"this_property": ["r²SCAN single point with band energies, 10 runs (14 atoms, 200 k-points): from 9 s (bands at 80 k-points) to 55 s (bands at 1,407 k-points) on 16 vCPUs, summing to 4.4 min.", "BoltzTraP2, band interpolation and Boltzmann transport, 5 runs (14 atoms, 4 bands): from 3 s (80 irreducible k-points) to 41 s (2,814 irreducible k-points) on 4 vCPUs (Intel Xeon), summing to 58 s.", "Together these used 75 vCPU-minutes."]}}